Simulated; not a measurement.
{"formula": "Ba2NdAlO5", "space_group": "P2_1", "property": "large polarons", "method": {"name": "r²SCAN, by Fröhlich's model and Feynman's solution of it, from the band masses, the Born charges and the vibrations at Γ", "program": "our DFT code", "known_error": "In our tests on six simple semiconductors and halides, the electrons' coupling lay within 20% of the value that follows from measurements in five (listed by Devreese, arXiv:cond-mat/0004497) and was half of it in CuCl (whose measured phonon we took from memory), and holes, edges of d or f bands and compounds of Pb, Bi or Po weren't tested; none of those tests used our PAW files with 4f in the core."}, "notes": ["With 4f held in the core, the band edges are those of the other electrons, and the real crystal may have a 4f level between them.", "Masses are in electron masses, at the polar phonons' energy from each band edge, and α is the Fröhlich coupling. The model leaves out short-range forces, which can trap a carrier whatever its α.", "Here k is in the reciprocal vectors of the cell that is given.", "The remaining notes are on the crystal's structure and ground state.", "Nd is calculated as trivalent, with its 4f electrons held in the core, so their moment and levels are left out. Its PAW file is pslibrary's, regenerated with an added f projector that was set by agreement with VASP.", "The gap in r²SCAN is usually too narrow, but the 4f levels that are left out, above all Pr's and Tb's, can really lie inside a wide gap, and make the real one narrower still."], "caution": "Some of these results are doubtful; see the notes after them.", "structure": {"cell": {"a": 7.371, "b": 6.145, "c": 7.567, "beta": 118.19}, "sites": [["Ba", "2a", 0.1379, 0, 0.3967], ["Ba", "2a", 0.2984, 0.5027, 0.1448], ["Nd", "2a", 0.4048, 0.4981, 0.6703], ["Al", "2a", 0.17, 0.9837, 0.8349], ["O", "2a", 0.0904, 0.5221, 0.3501], ["O", "2a", 0.2193, 0.016, 0.0862], ["O", "2a", 0.2305, 0.7143, 0.7981], ["O", "2a", 0.3156, 0.1716, 0.7759], ["O", "2a", 0.4988, 0.7655, 0.5144]], "relaxed_in": "r²SCAN", "starting_structure": "a calculated one from the Materials Project"}, "values": {"electron_frohlich_coupling": 2.83, "electron_polaron_binding_meV": 144, "electron_polaron_mass_m_e": 0.96, "hole_frohlich_coupling": null, "hole_polaron_binding_meV": null, "hole_polaron_mass_m_e": null, "mean_longitudinal_polar_phonon_meV": 49}, "ground_state": {"method": "r²SCAN", "program": "our DFT code", "energy_above_hull_meV_per_atom": 14, "magnetic_order_without_4f_moments": "none"}, "notes_on_the_results": {"notes": ["ε∞ is 3.71 and ε₀ is 22.2, and 1/ε∞ − 1/ε₀, as a mean over directions, is 0.224. The longitudinal polar modes that screen most lie between 27 and 97 meV. One mean stands for them only roughly.", "Electrons, at Γ: the conductivity mass is 0.53, and α uses ⟨√m⟩² = 0.54. Summed over the polar modes, α is 2.83, and with a mean phonon of 49 meV the length √(ħ/2mω) is 12.1 Å. The polaron is bound by 144 meV, and its mass is 0.96. Another valley at a point near k = (0.5, 0, 0), 0.14 eV further from the gap, is left out.", "Holes, at the zone-boundary point k = (0, 0, 0.5): the conductivity mass is 7.0, and α uses ⟨√m⟩² = 11. Summed over the polar modes, α is 12.57, and with a mean phonon of 49 meV the length √(ħ/2mω) is 2.7 Å. The polaron is bound by 966 meV, and its mass is 7800. With the band's anisotropy, the coupling is taken to add to the polaron's mass as α = 16.17 would in a round band. By direction and band, the masses run from about 3.9 to 44 or more, so one mass stands for them only roughly. The polaron's binding and mass are unsure, since so strongly coupled a carrier may well trap itself and hop, which a large polaron's model doesn't describe. None of these numbers for the holes counts as a value, since in r²SCAN another valley at a point near k = (0.5, 0.1, 0), or a flat stretch of the band, lies within 0.05 eV of their edge, and the model leaves that out."]}, "run_times": {"this_property": ["Our DFT code, r²SCAN DFPT Γ-point phonons, permittivity and Born charges with their ground state (18 atoms, 36 k-points, 96-point k-mesh for the field's response in a reduced basis): 11 min on 16 vCPUs (AMD EPYC).", "Our DFT code, r²SCAN single point with band energies, 2 runs (18 atoms, 36 k-points, bands at 105 k-points): 20 to 24 s each on 16 vCPUs (AMD EPYC).", "Our DFT code, r²SCAN single point with band energies, 6 runs (18 atoms, 36 k-points): from 18 s (bands at 8 k-points) to 24 s (bands at 16 k-points) on 4 vCPUs (AMD EPYC), summing to 2.1 min.", "Together these used 3.2 vCPU-hours."]}}